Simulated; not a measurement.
{"formula": "BaSnSi3O9", "space_group": "P-6c2", "property": "point defect", "of": {"defect": "Si on Sn's site"}, "method": {"name": "r²SCAN supercell at one k-point, searched from several starting structures in PBEsol, relaxed in VASP, given its energies by single points in our DFT code, corrected for its size, and set against HSE06's band edges", "program": "VASP 6.6.1 for the supercells' structures, with our DFT code for their energies, our DFT code for the band edges and the permittivity, and pydefect 0.10.1 for the correction", "known_error": "This sort of defect wasn't checked systematically, but donors' levels deeper than 0.1 eV were 0.4 eV from measured ones on average, and anion vacancies' 0.6 eV, and localised holes were up to 0.8 eV too deep; formation energies were 0.5 eV off for Schottky and Frenkel pairs, nearly all in halides, and a like calculation of neutral oxygen vacancies was 0.8 eV off. All those tests but the oxygen vacancies' had VASP's energies for the supercells, and not our DFT code's. The cells weren't relaxed again in our DFT code, which would usually change the energies only slightly. A capture's relaxation and emission peak are more sensitive to that."}, "notes": ["Charges from +2 to −2 were calculated, in a supercell of 84 atoms whose images lie 9.9 Å apart. There, at one mean-value k-point, away from Γ, VASP relaxed 14 defect structures with PBEsol, and then, with r²SCAN, the best at each charge that the defect held. A relaxation stops, often at its first step in the second functional, once it is predicted to gain under 4 meV more in the first or 8 meV in the second, and that gain is counted. One that runs out of steps may have up to 50 meV left. The size correction (after Kumagai and Oba) uses a static permittivity of 7.2 to 8.1 by axis.", "An electron that might trap itself beside it wasn't sought. Only the nearest neighbours are listed, so longer bonds may be left out. HSE06 often makes so wide a gap too narrow, by a few tenths of an eV or, in the widest, by over 2 eV, so levels may lie further from one edge or both than is given, and one just inside the true gap may be missed. The edges' error also passes into the formation energies of charged states, and of those with a shallow or localised carrier.", "The remaining notes are on the crystal's structure and ground state.", "The gap in r²SCAN is typically 20 to 30% too narrow, by our tests."], "caution": "Some of these results are doubtful; see the notes after them.", "structure": {"cell": {"a": 6.753, "c": 9.888}, "sites": [["Ba", "2a", 0, 0, 0], ["Sn", "2c", "1/3", "2/3", 0], ["Si", "6k", 0.4479, 0.0503, 0.25], ["O", "6k", 0.4173, 0.2774, 0.25], ["O", "12l", 0.0873, 0.41, 0.1144]], "relaxed_in": "r²SCAN", "starting_structure": "a measured one from the Crystallography Open Database"}, "values": {"host_band_gap_eV": 5.8, "stable_charges": [1, 0], "transition_levels": [{"charges": "+1/0", "above_valence_band_eV": 1.12, "below_conduction_band_eV": 4.67, "kind": "hole localised at the defect"}], "formation_energy_with_fermi_level_at_valence_band_top_eV": {"+1": -0.34, "0": 0.79}, "formation_energy_with_fermi_level_in_mid_gap_eV": 0.79, "growth_for_these_energies": {"favours_the_defect": "most", "chemical_potentials_from_elements_at_0_K_eV": {"Si": -3.07, "Sn": 0.0}, "in_equilibrium_with": ["solid SiO₂ from the Materials Project", "solid BaSi₂O₅ from the Materials Project"]}, "opposite_growth": {"chemical_potentials_from_elements_at_0_K_eV": {"Si": -3.71, "Sn": 0.0}, "in_equilibrium_with": ["solid SnO₂ from the Materials Project", "solid BaSiO₃ from the Materials Project"], "adds_to_formation_energy_eV": 0.65}, "unpaired_electrons": {"+1": 1, "0": 0}, "capture_of_a_carrier": {"charge_before": 1, "captures": "electron", "zero_phonon_line_eV": 4.67, "relaxation_energy_eV": 1.39, "mean_phonon_energy_meV": 83, "huang_rhys_factor": 16.7, "classical_barrier_to_nonradiative_capture_eV": 1.95, "emission_peak_if_radiative_eV": 3.29, "emission_width_at_300_K_eV": 0.83}}, "ground_state": {"method": "r²SCAN", "program": "our DFT code", "energy_above_hull_meV_per_atom": 0, "magnetic_order": "none"}, "notes_on_the_results": {"notes": ["Aligned by the mean electrostatic potential, HSE06's valence-band top lies 0.86 eV below r²SCAN's, and its conduction-band bottom 0.29 eV above r²SCAN's, whose gap is 4.65 eV with the supercell's settings. These values leave out spin–orbit coupling, which hardly changes the ground state's gap. Unless it is said below, a deep level stays put while those edges move, so its depth changes by that edge's shift.", "The formation energies and levels are from single points in our DFT code with r²SCAN, at the same k-point, on the structures that VASP relaxed: the perfect cell's and the defect's at charges of +1 and 0, and also as the trapped hole distorts it. The elements' energies are our DFT code's too, as the chemical potentials are. The structures, the spins, the orbitals that decide which states count and the relaxation that follows a capture are VASP's. So are r²SCAN's own gap and band edges above, and the energy by which the perfect crystal traps a carrier, which therefore compares only roughly with the energies here.", "At the level (+1/0) the hole is localised on a single O (one with 1 Ba and 2 Si neighbours). Its energy is taken from the orbital that it empties, in the distorted cell with that orbital filled, since r²SCAN would spread it out, and moves with the valence-band top from r²SCAN to HSE06.", "At a charge of 0, it has 6 O at 1.81 Å, where Sn had 6 O at 2.04 Å. At a charge of +1 the defect has the localised hole. 74% of its orbital is on one O, with 15% in all on two more O nearby. The first O's 2 bonds to Si, of 1.62 to 1.81 Å, lengthen by between 0.08 and 0.17 Å, and its bond to Ba, of 2.82 Å, lengthens by 0.18 Å.", "At a charge of +1 the defect can capture an electron from the conduction-band bottom, which frees 4.67 eV. The atoms then move, by 2.9 amu^½ Å in mass-weighted distance, and give 1.39 eV to phonons, so the emission peaks at 3.29 eV. Of that relaxation, 0.43 eV is the correction for the cell's size, mostly for the ions' polarisation beyond it. The motion and its forces are only those within the cell. By the forces that set off that motion, the phonons' mean energy is 83 meV, and so the Huang–Rhys factor is 17. That makes the band 0.80 eV wide at half its height in the cold, and 0.83 eV at 300 K. The two states' parabolas cross 1.9 eV up, which is the classical barrier to capture without light. Any error in HSE06's gap passes into these energies. Stiff modes rule the phonons' mean energy, so the Huang–Rhys factor is a lower bound. The electron is taken from its band's edge, though by this method it first traps itself in this crystal, by 0.31 eV, which would lower the zero-phonon line by as much. In our tests in GaN, this method's emission peaks were 0.15 to 0.9 eV too low.", "By this method a hole also traps itself in the perfect crystal, by 0.74 eV, so no more than the rest of its depth binds it to the defect.", "O₂ is taken as no richer than at 1000 K and 1 bar, and all else is at 0 K. With the Fermi level less than 0.34 eV above the valence-band top its energy is below zero, so it would form until it had pushed the Fermi level back."]}, "run_times": {"this_property": ["Our DFT code, r²SCAN single point (28 atoms, 48 k-points): 6 s on 16 vCPUs (AMD EPYC).", "Our DFT code, r²SCAN single point, 4 runs (84 atoms, 1 k-point): from 24 s to 63 s (spin-polarised, charged cell) on 4 vCPUs (Intel Xeon), summing to 2.7 min.", "Our DFT code, HSE06 single point with band energies (28 atoms, 18 k-points, bands at 1 k-point): 85 s on 16 vCPUs (AMD EPYC).", "Our DFT code, r²SCAN single point with band energies, 2 runs (28 atoms, 75 k-points): 21 s (bands at 4 k-points) and 54 s (bands at 13 k-points) on 4 vCPUs.", "Our DFT code, r²SCAN DFPT Γ-point phonons, permittivity and Born charges with their ground state (28 atoms, 48 k-points, further k-points of its own for the field's response): 3.0 min on 4 vCPUs (AMD EPYC 9R45).", "pydefect, finite-size charge corrections, 18 runs: 2 to 5 s each on 4 vCPUs (AMD EPYC), summing to 62 s.", "Its runs, timed or not, include those on the perfect crystal, and any on an element, but not those behind its hull of competing phases."]}}